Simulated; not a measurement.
{"formula": "Nd3Ni13B2", "space_group": "P6/mmm", "property": "sound speeds, the Debye temperature, and rough estimates of the thermal conductivity", "method": {"name": "Christoffel's equation for sound, starting from the crystal as relaxed in rev-vdW-DF2", "program": "VASP 6.6.1", "run_in": "rev-vdW-DF2", "by_quantity": ["Debye temperature, longitudinal speed of sound, transverse speed of sound: rev-vdW-DF2, from the elastic constants"], "in_general": "The elastic constants, from strained cells in the ground state's own method, give the speeds and the Debye temperature. Cahill's model gives the conductivity of a glass, and Slack's formula a rough one for the crystal, with no scattering calculated and the anharmonicity guessed from Poisson's ratio. In our test on 51 measured crystals, with r²SCAN's elastic constants, Slack's was typically off by a factor of 2.6, either way. The ground state's own program gives the stresses. Our own scripts fit the elastic constants to them, and apply the published formulas.", "caveats": ["Our PAW files hold the 4f electrons of Nd in the core, as those of a trivalent ion, so its 4f moments and levels are left out unless a method treats that shell by name."]}, "values": {"longitudinal_sound_speed_of_a_polycrystal_in_km/s": 5.42, "shear_sound_speed_of_a_polycrystal_in_km/s": 2.89, "Debye_mean_of_the_sound_speeds_in_km/s": 3.23, "highest_sound_speed_in_any_direction_in_km/s": 5.74, "lowest_sound_speed_in_any_direction_in_km/s": 2.82, "acoustic_impedance_of_a_polycrystal_in_MRayl": 46.5, "Debye_temperature_from_the_elastic_constants_in_K": 408, "least_lattice_thermal_conductivity_at_300_K_by_Cahill's_model_in_W/(m_K)": 0.99, "lattice_thermal_conductivity_at_300_K_by_Slack's_formula_in_W/(m_K)": null}, "structure": {"cell": {"a": 4.999, "c": 10.886}, "sites": [["Nd", "1a", 0, 0, 0], ["Nd", "2e", 0, 0, 0.3282], ["Ni", "3g", 0.5, 0, 0.5], ["Ni", "4h", "1/3", "2/3", 0.3191], ["Ni", "6i", 0.5, 0, 0.1334], ["B", "2c", "1/3", "2/3", 0]], "relaxed_in": "rev-vdW-DF2", "starting_structure": "a measured one from the Crystallography Open Database"}, "notes_on_the_results": {"notes": ["Sound, from the elastic constants by VASP's rev-vdW-DF2: in a polycrystal 5.42 km/s lengthwise and 2.89 in shear, from a bulk modulus of 157 GPa, a shear modulus of 71.8 GPa and a density of 8.58 g/cm³. Its acoustic impedance is 46.5 MRayl.", "The three waves' speeds in km/s are 5.37, 2.85 and 2.82 along a; 5.74, 2.82 and 2.82 along c. Over all directions they range from 2.82 to 5.74.", "Debye temperature: 408 K, from a mean speed of 3.23 km/s, which is over the single crystal's directions and weights the slowest waves most.", "Cahill's model gives 0.99 W/(m K) at 300 K for the conductivity that its lattice would have as a glass, which is roughly the least that it could have.", "In rev-vdW-DF2 it is a metal, whose electrons carry and scatter heat, so Slack's estimate is left out."]}, "run_times": {"this_calculation": ["The learned potential PET-OMat, finite-difference Hessian to precondition DFT's relaxation, 5 runs (18 atoms): 10 to 11 s each on 4 vCPUs (AMD EPYC), summing to 53 s.", "VASP, rev-vdW-DF2 relaxation in a fixed cell for the elastic constants, 5 runs (18 atoms, 864 k-points, spin-polarised): from 18 min (2 steps) to 3.9 h (4 steps) on 32 vCPUs, summing to 8.2 h.", "Together these used 261 vCPU-hours."]}}